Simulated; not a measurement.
{"formula": "Bi10Mo3O24", "space_group": "C2", "property": "Seebeck coefficient against doping and temperature", "of": {"carriers": "electrons"}, "method": {"name": "Boltzmann equation at a constant relaxation time, on r²SCAN's bands with spin–orbit coupling", "program": "The DFT code and BoltzTraP2 26.3.1", "known_error": "In our only tests with gaps over 1 eV in r²SCAN, on three oxides and TiCoSb, whose gaps reach 2.2 eV, it fell short of all 14 measured coefficients, typically by a third. Our checks add no k-points between the lines that a note describes, so a value can occasionally be off by several times what they show, above all where many bands cross near an edge, as in a supercell."}, "notes": ["Each mass is that of one parabolic band with as many electrons and the same conductivity or Seebeck coefficient.", "The values without an axis are for grains of all orientations side by side. In so low a symmetry the axes are the conductivity's principal ones, which are found anew at each doping and temperature.", "While one sign of carrier conducts, the coefficient depends on how the relaxation time changes with energy, and not on its length. The second set of values has scattering in proportion to the density of states, which in doped crystals missed measurements by more, nearly always falling short, and sometimes had the wrong sign.", "The highest power factor is sought among the dopings of 10¹⁷ to 10²¹ per cm³ that give the coefficient the carriers' own sign, and leave the Fermi level within 0.5 eV of the gap.", "Doping only moves the Fermi level in the static crystal's bands, which is crude at 10²¹ per cm³. Phonon drag and polarons are left out, and whether the crystal can be so doped or so heated isn't calculated.", "The remaining notes are on the crystal's structure and ground state.", "With spin–orbit coupling a gap in r²SCAN is usually too narrow, so it needn't be nearer the real one than the gap without."], "caution": "Some of these results are doubtful; see the notes after them.", "values": {"net_doping_per_cm3": [1e+18, 1e+19, 1e+20, 1e+21], "seebeck_coefficient_microvolt_per_K": {"300 K": [-653, -455, -261, -89], "600 K": [-721, -523, -325, -129], "900 K": [-750, -551, -353, -152]}, "seebeck_coefficient_with_scattering_by_density_of_states_microvolt_per_K": {"300 K": [-610, -412, -219, -71], "600 K": [-695, -496, -300, -114], "900 K": [-731, -533, -334, -138]}, "seebeck_coefficient_by_axis_microvolt_per_K": {"best conducting": {"300 K": [-633, -435, -241, -125], "600 K": [-759, -560, -361, -156], "900 K": [-774, -575, -376, -170]}, "second": {"300 K": [-708, -510, -314, -58], "600 K": [-695, -496, -298, -98], "900 K": [-725, -527, -328, -127]}, "third": {"300 K": [-624, -425, -226, -49], "600 K": [-683, -485, -287, -94], "900 K": [-722, -523, -325, null]}}, "conductivity_over_relaxation_time_1e18_per_ohm_m_s": {"300 K": [0.0055, 0.055, 0.53, 4.2], "600 K": [0.0041, 0.041, 0.4, 3.4], "900 K": [0.0032, 0.032, 0.32, 2.7]}, "conductivity_over_relaxation_time_by_axis_1e18_per_ohm_m_s": {"best conducting": {"300 K": [0.0071, 0.07, 0.67, 6.1], "600 K": [0.0055, 0.055, 0.55, 5.6], "900 K": [0.005, 0.05, 0.49, 4.7]}, "second": {"300 K": [0.005, 0.05, 0.51, 4.5], "600 K": [0.0044, 0.044, 0.42, 3.1], "900 K": [0.003, 0.03, 0.3, 2.3]}, "third": {"300 K": [0.0044, 0.044, 0.41, 2.2], "600 K": [0.0024, 0.024, 0.23, 1.6], "900 K": [0.0016, 0.016, 0.16, null]}}, "fermi_level_above_the_conduction_band_bottom_eV": {"300 K": [-0.14, -0.08, -0.02, 0.08], "600 K": [-0.33, -0.21, -0.09, 0.05], "900 K": [-0.54, -0.36, -0.18, 0.02]}, "conductivity_mass_in_electron_masses": {"300 K": [5.1, 5.2, 5.3, 6.6], "600 K": [6.9, 6.9, 7.0, 8.2], "900 K": [8.8, 8.8, 8.9, 10]}, "seebeck_mass_in_electron_masses": {"300 K": [3.5, 3.5, 3.4, 3.1], "600 K": [2.9, 2.9, 2.9, 2.5], "900 K": [2.4, 2.4, 2.4, 2.1]}, "highest_power_factor_over_relaxation_time_1e10_W_per_m_K2_s": {"300 K": 4.6, "600 K": 6.6, "900 K": 6.8}, "doping_at_that_power_factor_per_cm3": {"300 K": 4e+20, "600 K": 5e+20, "900 K": 6e+20}, "seebeck_coefficient_at_that_power_factor_microvolt_per_K": {"300 K": -162, "600 K": -187, "900 K": -193}, "gap_of_these_bands_eV": 2.91}, "structure": {"cell": {"a": 23.734, "b": 5.658, "c": 8.729, "beta": 95.89}, "sites": [["Bi", "4c", 0.0367, 0.0003, 0.324], ["Bi", "4c", 0.0759, 0.5, 0.5907], ["Bi", "4c", 0.1483, 0.4789, 0.2475], ["Bi", "4c", 0.1929, 0.9182, 0.5458], ["Bi", "4c", 0.2397, 0.4764, 0.8126], ["Mo", "2a", 0, 0.5169, 0], ["Mo", "4c", 0.1265, 0.9575, 0.9251], ["O", "2b", 0, 0.2047, 0.5], ["O", "2b", 0, 0.7186, 0.5], ["O", "4c", 0.0102, 0.3472, 0.8353], ["O", "4c", 0.06, 0.6987, 0.0512], ["O", "4c", 0.0757, 0.892, 0.7666], ["O", "4c", 0.1029, 0.2669, 0.405], ["O", "4c", 0.1086, 0.1364, 0.0813], ["O", "4c", 0.1084, 0.7557, 0.4247], ["O", "4c", 0.171, 0.7153, 0.9892], ["O", "4c", 0.1757, 0.1386, 0.8372], ["O", "4c", 0.1757, 0.5725, 0.6438], ["O", "4c", 0.222, 0.7493, 0.3478], ["O", "4c", 0.2231, 0.2642, 0.313]], "relaxed_in": "r²SCAN", "starting_structure": "a calculated one from the Materials Project"}, "ground_state": {"method": "r²SCAN", "program": "dft", "energy_above_hull_meV_per_atom": 0, "magnetic_order": "none"}, "notes_on_the_results": {"notes": ["The electrons are so heavy that they may hop rather than move in bands, which the calculation assumes.", "The bands have a gap of 2.91 eV, against a gap of 3.04 eV without spin–orbit coupling.", "Within 0.3 eV of their bottom, the conduction bands have minima at a point near k = (0.5, 0, −0.31) (2 valleys, with one spin), at the zone-boundary point k = (1, 0, −0.5) (one valley, with one spin, 0.03 eV higher), at the zone-boundary point k = (1, 0, −0.5) (one valley, 0.07 eV higher), at the zone-boundary point k = (0.5, 0.5, 0) (one valley, with one spin, 0.19 eV higher) and further off at other points. Here k is in the reciprocal axes of the conventional cell. Valleys with a barrier of under 15 meV between them count as one. Where the coupling parts the spins, a valley that is named for a point may lie beside it. Where two bands cross, the interpolation can make the crossing look like a valley.", "The sums count the calculated bands' states within 1.2 eV of the band edges, with BoltzTraP2's limit on the Fermi function's argument (fd._FD_XMAX) set to 60. For the second set, our script finds the mean squared velocity at each energy in bins of 0.005 meV, on up to eight randomly shifted k-meshes.", "BoltzTraP2 interpolated the bands from 433 k-points that symmetry leaves distinct, and misses further points near the edges by about 1 meV. The crystal's lattice planes lie up to 11.8 Å apart, so each k-point near a band edge was put on a line of 16 across the zone, at right angles to those planes. As a check, the sums were repeated with lines of half as many, and with a Fourier series that is smoother from one line to the next, each time with other random shifts. That changes the given tables of Seebeck coefficients and conductivities by 5% or less, with a coefficient's size taken as at least 86 μV/K and at most 500. Any that it changes by over 5%, or doesn't give, is null, as is an axis's coefficient wherever its conductivity is. So is any mass or power factor that rests on one, or itself changes by over 10%, or whose best doping isn't settled.", "The remaining notes are on the crystal's structure and ground state.", "The ground state's band edges weren't searched for again with spin–orbit coupling, so its gap with that may be too wide.", "Without spin–orbit coupling, a wide gap in r²SCAN of an oxide of Bi is typically within about 10% of the measured edge of absorption."]}, "run_times": {"this_property": ["r²SCAN+SOC single point with band energies, 6 runs (37 atoms, 25 k-points): from 1.7 min (bands at 25 k-points) to 12 min (bands at 95 k-points) on 16 vCPUs, summing to 39 min.", "BoltzTraP2, band interpolation and Boltzmann transport, 3 runs (37 atoms, 56 bands): from 25 s (221 irreducible k-points) to 37 s (433 irreducible k-points) on 4 vCPUs (AMD EPYC), summing to 94 s.", "BoltzTraP2, band interpolation and search for valleys (37 atoms, 56 bands, 61 irreducible k-points): 3 s on 4 vCPUs (AMD EPYC).", "Together these used 11 vCPU-hours."]}}